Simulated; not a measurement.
{"formula": "MnAu3Zn4", "space_group": "I4/mmm", "property": "Mössbauer parameters", "of": {"nucleus": "197Au"}, "method": {"name": "r²SCAN", "program": "dft", "known_error": "Those of linear gold(I) were 11 to 38% too small, and those of square-planar gold(III) up to 1.9 mm/s off, most of all where the measured one is near zero. These runs use the DFT code's usual PAW data, as the ground state did."}, "notes": ["The hyperfine field rests on the calculated magnetic order, leaves out its orbital and dipolar parts, which can be as large, and isn't given as a value. It has hardly been tested at this nucleus, and may be several times off.", "Spin–orbit coupling is left out, which can move the gradients at and beside Au. In our tests it moved some heavy elements' by next to nothing, and Bi's in Bi₂Se₃ by over half.", "The gradients are those of the magnetic state, whose order, uneven filling of the orbitals or slight distortion can give a site a gradient or an asymmetry that the structure's symmetry forbids.", "The line was fitted to shifts from −1.47 to +2.45 mm/s, so one outside that range may be further off.", "The remaining notes are on the crystal's structure and ground state.", "r²SCAN can give a metal moments that are too large, or that the real one lacks, and can choose the wrong order."], "structure": {"cell": {"a": 4.568, "c": 11.8}, "sites": [["Mn", "2a", 0, 0, 0], ["Au", "2b", 0, 0, 0.5], ["Au", "4e", 0, 0, 0.2374], ["Zn", "8g", 0, 0.5, 0.1241]], "relaxed_in": "r²SCAN", "starting_structure": "a calculated one from the Alexandria database"}, "values": {"sites": {"Au1": {"isomer_shift_mm_per_s": null, "quadrupole_splitting_mm_per_s": 0.51, "Vzz_1e21_V_per_m2": 4.82, "asymmetry": 0, "Vzz_axis": "along c", "contact_hyperfine_field_T": null}, "Au2": {"isomer_shift_mm_per_s": null, "quadrupole_splitting_mm_per_s": -0.52, "Vzz_1e21_V_per_m2": -4.94, "asymmetry": 0, "Vzz_axis": "along c (towards a neighbouring Mn)", "contact_hyperfine_field_T": null}}}, "ground_state": {"method": "r²SCAN", "program": "dft", "energy_above_hull_meV_per_atom": 28, "magnetic_order": "ferromagnetic"}, "notes_on_the_results": {"notes": ["The parameters are for atoms at rest. Velocities are for the γ ray of 77.3 keV. The splitting has the sign of eQVzz, for the ground level's tabulated quadrupole moment Q of +547 mb (Stone, IAEA, INDC(NDS)-0833, 2021). A site's number counts its element's sites in the structure's order.", "At Au1 the isomer shift comes out as +2.26 mm/s.", "At Au1 the calculation gives a contact hyperfine field of +39.1 T, counted as positive along the crystal's net spin moment.", "At Au2 the isomer shift comes out as +2.56 mm/s.", "At Au2 the calculation gives a contact hyperfine field of −22.1 T, counted as positive along the crystal's net spin moment.", "By Löwdin's projections in the DFT code, Au1's d orbitals hold 9.76 electrons, and dxy + dx²−y² − (dxz + dyz)/2 − dz² is −0.01, with z along the axis of Vzz; Au2's d orbitals hold 9.77 electrons, and dxy + dx²−y² − (dxz + dyz)/2 − dz² is +0.02, with z along the axis of Vzz. These counts move charge from anions to cations, so they compare only between sites with like neighbours, and to about 0.03 electron. A positive imbalance makes Vzz more positive, but uneven p orbitals, which aren't counted, often outweigh it.", "The isomer shift is against a source in Pt, from the density at the nucleus by a straight line that is fitted to the measured shifts of 12 sites. It misses those by nearly a fifth of their range, so the shift isn't given as a value."]}, "run_times": {"this_property": ["r²SCAN single point with electric field gradients (8 atoms, 3,200 k-points, spin-polarised): 72 s on 16 vCPUs (Intel Xeon).", "r²SCAN single point with electric field gradients on a coarser k-mesh as a check (8 atoms, 1,600 k-points, spin-polarised): 2.6 min on 4 vCPUs (Intel Xeon).", "r²SCAN single point (8 atoms, 864 k-points, spin-polarised): 76 s on 4 vCPUs (AMD EPYC).", "Together these used 35 vCPU-minutes."]}}